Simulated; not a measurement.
{"formula": "Mg6PdAg2", "space_group": "P-3m1", "property": "orbital make-up of the electronic states", "method": {"name": "r²SCAN, with Löwdin's projections of the states", "program": "our DFT code", "known_error": "In our tests on 61 crystals, our DFT code and VASP agreed within 0.05 eV on a centre and 1 point on a share nine times in ten, but another choice of orbitals often changes a share by 10 to 60% of itself, and typically moves a centre by 0.1 eV, or by 0.3 for an early metal's d and 0.7 for a metal's p."}, "notes": ["Our DFT code projects the states on free atoms' orbitals, made orthogonal by Löwdin's method, and our own script averages over energy, so counts and shares are approximate.", "A shell's centre is the mean energy of the middle 80% of its filled states, over all its element's atoms, and its marks are the means around their 10% and 90% points. Its count includes its share of the bonds, so a formally empty shell has one too.", "Energies are from the Fermi level, and states are counted down to −12 eV. A shell may have gaps between its marks, so its centre is a mean and needn't be a level. Weight in a distant band can pull a mark far out, and the centre too.", "Densities of states are of both spins, and are converged to about 5%, except beside narrow peaks and in dips. Those at the Fermi level are averaged over about 0.1 eV, so beside a steep edge they take in its tail."], "caution": "Some of these results are doubtful; see the notes after them.", "structure": {"cell": {"a": 4.712, "c": 8.735}, "sites": [["Mg", "2c", 0, 0, 0.3041], ["Mg", "2d", "1/3", "2/3", 0.0903], ["Mg", "2d", "1/3", "2/3", 0.4426], ["Pd", "1a", 0, 0, 0], ["Ag", "2d", "1/3", "2/3", 0.7657]], "relaxed_in": "r²SCAN", "starting_structure": "a calculated one from the Alexandria database"}, "values": {"filled_shells": {"Pd 4d": {"electrons_per_atom": 9.7, "centre_eV": -3.01, "lower_mark_eV": -3.9, "upper_mark_eV": -2.2}, "Ag 4d": {"electrons_per_atom": 9.9, "centre_eV": -5.42, "lower_mark_eV": -5.7, "upper_mark_eV": -4.8}}, "states_at_the_fermi_level_per_eV_per_atom": 0.3, "mean_states_per_eV_per_atom_in_ranges_from_the_fermi_level": {"−1.5 to 0 eV": 0.35, "−0.3 to 0 eV": 0.32, "0 to 0.3 eV": 0.26, "0 to 1.5 eV": 0.26}, "shares_at_the_fermi_level_percent": {"Pd 4d": 5, "Ag 4d": 2, "the rest": 93}, "states_at_the_fermi_level_per_eV_per_atom_of_its_element": {"Pd 4d": 0.12, "Ag 4d": 0.026}}, "ground_state": {"method": "r²SCAN", "program": "our DFT code", "energy_above_hull_meV_per_atom": 38, "magnetic_order": "none"}, "notes_on_the_results": {"notes": ["Within 1.5 eV of the Fermi level the density of states, per eV and atom and averaged over about 0.1 eV, is highest (0.38) at −0.95 eV. Within 1.5 eV of the Fermi level it is lowest (0.25) at +1.25 eV.", "The rest of the states lies in shells that aren't named, such as most elements' outer s, or in no orbital, as between the atoms. At the Fermi level it is so large that the named shells are a poor description. Most metals' empty p shells aren't projected on, so their neighbours' counts and shares take in part of that weight."]}, "run_times": {"this_property": ["Our DFT code, r²SCAN single point with density of states (9 atoms, 324 k-points, 2,048-point k-mesh for the density of states): 15 s on 16 vCPUs (AMD EPYC)."]}}